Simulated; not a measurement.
{"formula": "NaMg2(SO3)2(OH)·H2O", "space_group": "P-1", "property": "relaxed structure and formation energy", "method": {"name": "r²SCAN+rVV10", "program": "dft", "known_error": "On layered crystals in our tests, it missed measured formation enthalpies by 0.08 eV per atom and volumes by 1.9% on average. Its competing phases and elements may have used any of our builds. Put on one zero, their energies agreed within 0.13 meV per atom in nine of ten, but about one magnetic run in fifty ended in another state."}, "notes": ["The hull is built from a list of measured and predicted phases of these elements, in the same method. Most of those were relaxed by a learned potential and then loosely by DFT, which in a few left the potential's cell as it was.", "A label such as Mg1 counts that element's sites, in the structure's order.", "The formation energy is relative to bcc Na, hcp Mg, H₂ molecules, orthorhombic S₈ and O₂ molecules.", "Our list of phases has no other structure of this formula, so none was compared.", "The gap in r²SCAN+rVV10 is typically 20 to 30% too narrow, by our tests."], "structure": {"cell": {"a": 6.278, "b": 7.675, "c": 8.815, "alpha": 100.29, "beta": 109.63, "gamma": 112.26}, "sites": [["Na", "2i", 0.0679, 0.178, 0.4141], ["Mg", "1a", 0, 0, 0], ["Mg", "1d", 0.5, 0, 0], ["Mg", "2i", 0.3186, 0.8273, 0.3102], ["H", "2i", 0.0518, 0.5567, 0.7679], ["H", "2i", 0.1167, 0.7133, 0], ["H", "2i", 0.1992, 0.4439, 0.2296], ["S", "2i", 0.2571, 0.2582, 0.7999], ["S", "2i", 0.4359, 0.6964, 0.6534], ["O", "2i", 0.0156, 0.8319, 0.3449], ["O", "2i", 0.0987, 0.5168, 0.2141], ["O", "2i", 0.2138, 0.8542, 0.0722], ["O", "2i", 0.2337, 0.0865, 0.8756], ["O", "2i", 0.2861, 0.2509, 0.2307], ["O", "2i", 0.322, 0.7466, 0.7734], ["O", "2i", 0.4054, 0.2444, 0.6977], ["O", "2i", 0.4698, 0.8596, 0.5711]], "relaxed_in": "r²SCAN+rVV10", "before_relaxation": {"source": "a calculated one from the Materials Project", "space_group": "P-1", "cell": {"a": 6.389, "b": 7.915, "c": 9.007, "alpha": 97.6, "beta": 110.7, "gamma": 113.59}, "sites": [["Na", "2i", 0.0406, 0.1694, 0.406], ["Mg", "1a", 0, 0, 0], ["Mg", "1d", 0.5, 0, 0], ["Mg", "2i", 0.3203, 0.8269, 0.3127], ["H", "2i", 0.0407, 0.5596, 0.7724], ["H", "2i", 0.113, 0.7184, 0.0042], ["H", "2i", 0.209, 0.4403, 0.2265], ["S", "2i", 0.2706, 0.2536, 0.7924], ["S", "2i", 0.4338, 0.7042, 0.6625], ["O", "2i", 0.0021, 0.8027, 0.3325], ["O", "2i", 0.1152, 0.516, 0.2147], ["O", "2i", 0.2148, 0.855, 0.0735], ["O", "2i", 0.2282, 0.0845, 0.8724], ["O", "2i", 0.2893, 0.2477, 0.2215], ["O", "2i", 0.3195, 0.7526, 0.7778], ["O", "2i", 0.3713, 0.2036, 0.671], ["O", "2i", 0.4712, 0.8641, 0.5766]]}}, "values": {"formation_energy_eV_per_atom": -1.845, "energy_above_hull_meV_per_atom": 50, "cohesive_energy_eV_per_atom": 4.39, "band_gap_eV": 5.35, "gap_is_direct": false, "least_direct_gap_eV": 5.41, "density_g_per_cm3": 2.56, "volume_Å3_per_atom": 10.83, "magnetic_order": "none", "dimensions_of_bonding": 2, "is_polar": false, "nearest_neighbours_Å": {"H–O": 0.97, "S–O": 1.51, "Mg–O": 2.02, "Na–O": 2.36}, "neighbours": {"Na": "6 O at 2.36 to 2.78 Å [1 more O at 2.99 Å]", "Mg1 and Mg2": "6 O at 2.07 to 2.14 Å [MgO₆ octahedron, angles 81 to 99°]", "Mg3": "6 O at 2.02 to 2.10 Å [MgO₆ octahedron, angles 78 to 101°]", "H1": "1 O at 0.98 Å, facing 1 O at 1.75 Å (O–H···O 163°)", "H2 and H3": "1 O at 0.97 to 0.98 Å, facing 1 O at 1.76 to 1.95 Å (O–H···O 157 to 163°)", "S1 and S2": "3 O at 1.51 to 1.56 Å", "O1": "1 S at 1.54 Å, 1 Mg at 2.04 Å and 2 Na at 2.36 and 2.48 Å", "O2": "2 H at 0.98 Å (107° apart) and 1 Mg at 2.07 Å", "O3": "1 H at 0.97 Å and 3 Mg (1 at 2.05, 1 at 2.07 and 1 at 2.09 Å)", "O4": "1 S at 1.56 Å, 2 Mg at 2.08 and 2.10 Å and 1 Na at 2.49 Å", "O5 and O7": "1 S at 1.51 to 1.54 Å, 1 Mg at 2.02 to 2.14 Å and 1 Na at 2.46 to 2.48 Å", "O6": "1 S at 1.53 Å, 1 Mg at 2.12 Å and 1 Na at 2.78 Å", "O8": "1 S at 1.54 Å and 2 Mg at 2.09 and 2.10 Å"}, "shortest_distances_of_other_pairs_Å": {"Na–S": 2.99, "Mg–Mg": 3.14, "Na–Na": 3.33, "Na–Mg": 3.48}, "lowest_mixture_of_other_formulas": [{"formula": "Mg(OH)2", "space_group": "P-3m1", "share_of_atoms": 0.312, "formation_energy_eV_per_atom": -1.908, "structure_is_from": "the Materials Project"}, {"formula": "Na6Mg(SO4)4", "space_group": "P2_1/c", "share_of_atoms": 0.281, "formation_energy_eV_per_atom": -2.057, "structure_is_from": "the Materials Project"}, {"formula": "MgSO4·H2O", "space_group": "C2/c", "share_of_atoms": 0.188, "formation_energy_eV_per_atom": -1.841, "structure_is_from": "the Materials Project"}, {"formula": "Mg3(SO4)2(OH)2", "space_group": "P4_32_12", "share_of_atoms": 0.177, "formation_energy_eV_per_atom": -2.12}, {"formula": "S", "share_of_atoms": 0.042}], "energy_above_that_mixture_meV_per_atom": 50}, "notes_on_the_results": {"notes": ["DFT reaches this structure both by itself and after a learned potential has taken the relaxation's first steps. No distortion of lower symmetry was looked for, except any that an order of spins or orbitals brings, so the crystal may be unstable against one.", "Through its 6 O, Na shares edges with 1 Na, 2 Mg and 2 S, and corners with 3 Mg and 2 S. Through their 6 O, Mg1 and Mg2 each share edges with 2 Na and 2 Mg, and corners with 2 Mg (Mg–O–Mg 119 to 121°) and 4 S. Through its 6 O, Mg3 shares an edge with 1 Mg, and corners with 3 Na, 2 Mg (Mg–O–Mg 119 to 121°) and 4 S. Through its 3 O, S1 shares edges with 2 Na, and corners with 4 Mg. Through its 3 O, S2 shares corners with 2 Na and 4 Mg.", "The strongest bonds, judged by their lengths, form layers, and the shortest contact between those is H–O at 1.75 Å. Between atoms other than H it is O–O at 2.70 Å.", "The relaxed crystal is itself among the listed phases, one from the Materials Project, and the Materials Project or the COD lists a sample in that entry's space group, which needn't be the relaxed crystal's.", "No moments survive from a start with parallel spins.", "The band gap is indirect, from Γ to a point near k = (−0.54, 0.33, 0.18). The least direct gap lies at a point near k = (0.41, −0.58, 0.17). Here k is in the reciprocal axes of the conventional cell."]}, "run_times": {"relaxation_and_ground_state": ["The learned potential PET-MAD, first guess at the structure, which DFT may not use (32 atoms): 22 s on 4 vCPUs (Intel Xeon).", "r²SCAN+rVV10 single point, 2 runs (32 atoms, spin-polarised): 11 s (24 k-points) and 13 s (36 k-points) on 16 vCPUs (AMD EPYC).", "r²SCAN+rVV10 relaxation, 4 runs (32 atoms): from 6 s (24 k-points, 3 steps) to 24 s (120 k-points, 2 steps) on 16 vCPUs (AMD EPYC), summing to 72 s.", "r²SCAN+rVV10 single point with band energies, 3 runs (32 atoms, 36 k-points): from 10 s (bands at 30 k-points) to 20 s (bands at 125 k-points) on 16 vCPUs (AMD EPYC), summing to 43 s.", "Together these used 39 vCPU-minutes."]}}